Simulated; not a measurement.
{"formula": "CsKCdBr4", "space_group": "P2_1/m", "property": "refractive index and optical absorption", "method": {"name": "r²SCAN+rVV10 by independent particles, moved to HSE06's gap, without excitons, local fields, phonons or spin–orbit coupling", "program": "dft", "known_error": "In our tests on 54 crystals with direct gaps over 1.2 eV, it missed the refractive index measured below the gap by 3% on average, while Abbe numbers were about a quarter too high, and absorption near the edge was often only half the measured."}, "notes": ["The onsets rest on HSE06's gap, which is too narrow in such halides, and leave out excitons, which lower a real edge and so take back part of that error. In our tests on five, that gap lay from 1.5 eV under the measured edge of absorption to 0.3 above it.", "The remaining notes are on the crystal's structure and ground state.", "The gap of a halide in r²SCAN+rVV10 is typically 25 to 35% too narrow, by our tests."], "caution": "Some of these results are doubtful; see the notes after them.", "values": {"refractive_index_at_long_wavelengths": 1.72, "electronic_permittivity": 2.97, "refractive_index_at_589_nm": 1.76, "refractive_index_at_589_nm_by_polarisation": {"along b": 1.75, "nearly perpendicular to the bc plane": 1.76, "at 9° from c": 1.77}, "birefringence_at_long_wavelengths": 0.022, "birefringence_at_589_nm": 0.022, "abbe_number": 30, "onset_of_direct_absorption_at_1_per_μm_eV": 4.51, "onset_above_band_gap_eV": 0.07, "onset_of_direct_absorption_at_10_per_μm_eV": 5.19, "direct_absorption_at_589_nm_per_μm": 0, "efficiency_of_an_ideal_solar_cell_0.5_μm_thick_by_direct_absorption_percent": 0.0}, "structure": {"cell": {"a": 7.473, "b": 7.55, "c": 9.729, "beta": 108.6}, "sites": [["Cs", "2e", 0.2484, 0.25, 0.4397], ["K", "2e", 0.2733, 0.25, 0.9437], ["Cd", "2e", 0.7211, 0.25, 0.8175], ["Br", "2e", 0.9046, 0.25, 0.6317], ["Br", "2e", 0.9319, 0.25, 0.0853], ["Br", "4f", 0.5177, 0.0124, 0.2341]], "relaxed_in": "r²SCAN+rVV10", "starting_structure": "a calculated one from the Alexandria database"}, "ground_state": {"method": "r²SCAN+rVV10", "program": "dft", "energy_above_hull_meV_per_atom": 39, "magnetic_order": "none"}, "notes_on_the_results": {"notes": ["Every transition is moved up by 0.68 eV, which makes the least direct gap 4.44 eV, as in HSE06. That is also its band gap.", "The transition across r²SCAN+rVV10's least direct gap, at Γ, is allowed: its Kane energy 2|p|²/m is 1.86 eV, as a mean over polarisations.", "Some polarisation reaches 1 per μm at 4.45 eV, and at 4.91 eV all of them do, a spread of 0.46 eV. The first polarisation lies along b and the last perpendicular to the ab plane, 90° apart.", "Up to 11 eV, the mean ε₂, smoothed by 0.1 eV, has peaks of 2.1 at 6.1 eV, 4.1 at 7.7 eV and 4.0 at 8.7 eV.", "Spin–orbit coupling, which is left out, narrows the band gap by 0.07 eV, and may move the onsets by as much."]}, "run_times": {"this_property": ["HSE06 single point with band energies (14 atoms, 12 k-points, bands at 3 k-points): 28 s on 16 vCPUs (Intel Xeon).", "r²SCAN+rVV10 single point with independent-particle optics (14 atoms, 36 k-points, 154 bands, k·p interpolation between the k-points): 63 s on 4 vCPUs (AMD EPYC).", "r²SCAN+rVV10 single point with independent-particle optics (14 atoms, 36 k-points, 1 k-point for the optics, 41 empty bands): 36 s on 4 vCPUs (AMD EPYC).", "Together these used 14 vCPU-minutes."]}}